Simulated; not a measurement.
{"film": "amorphous In–Ga oxide (In:Ga = 1:5)", "defect": "one added H", "method": "Plane-wave PAW DFT in VASP 6.6.1, with the potentials In_d, Ga_d_GW, Zn, O and H, at 450 eV, in a periodic amorphous cell of about 72 metal atoms, made self-consistent at the one k-point (¼, ¼, ¼). Each run begins with a rough one in PBEsol, which in a charged cell gives a BRMIX warning, as it starts from neutral atoms. Every run is a single point at a structure that r²SCAN relaxed in our DFT code, in a cell that a learned potential had quenched. A defect's structure is a minimum from a search about one site. It needn't be the lowest there, nor its charge the stable one. The cell has one defect for about 100 O, and a uniform background cancels any charge. Its O are matched to the perfect film's by the least movement, which also names any vacant site, and a distance from the defect is from the nearest of that site and its H. r²SCAN and LAK are meta-GGAs, and HSE06 is a screened hybrid. A shift is a core electron's binding energy, as XPS sees it, less its element's mean in the perfect cell. An initial-state shift has no hole, and is that of the depth of r²SCAN's 1s level, for the metals too. A shift with the hole comes from the cost in total energy of taking an electron from one atom's O 1s, In 3d, Ga 2p or Zn 2p shell and out of the cell, while the valence electrons relax, without spin, and the atoms and the other core electrons are held. That cost less the 1s level's depth is set against its mean over eight O, or two atoms of that metal, drawn at random from the perfect cell, and the difference is added to the initial-state shift. A defect's cell is aligned with the perfect one on the levels of the half of the atoms that lie furthest from the defect. The atoms described are any hydroxyl's O, the nearest metal to any H on metal and, where electrons are trapped, the nearby metal or pair of metals whose spheres gain most s electrons in r²SCAN. Beside an H, those must also match the metals that hold the electrons in our DFT code. If that leaves no O or no metal, the most changed one is added, which is that within 4 Å whose 1s level the defect moves most, up or down. In, Ga and Zn count as bonded to O within 2.65, 2.35 and 2.5 Å, and to H within 2.45, 2.2 and 2.25, and H to O within 1.3.", "film's_making": "The film is modelled by 8 cubic, periodic and stoichiometric cells of 180 atoms, with no surface and no hydrogen of their own. A learned potential cooled each from a melt, at 10 K/ps from 1,900 to 700 K, at no pressure. r²SCAN relaxed the cells to zero pressure, though a cube keeps a shear stress of about 1 GPa, and aged them: it put a vacancy (neutral, and +2) or a proton at each O, or a hydride beside each metal atom, relaxed, undid that and relaxed again, and kept any form that was over 0.04 eV lower with no O–O or metal–metal bond. A wider search can still find lower ones. A sputtered or ALD film isn't made so, and its structure may differ.", "known_errors": "An initial-state shift can have the wrong sign beside a defect: in our first 450 or so defects, r²SCAN's hole added 0.4 to 1.0 eV at a hydroxyl, and took 0.3 to 1.0 eV from a metal with trapped electrons, 0.2 ± 0.1 from a hydride's metal and 0.1 ± 0.2 from an O beside a vacancy. Beside a charged defect that was alone, with no free carriers, the shifts would be roughly 0.2 eV higher for each positive charge and lower for each negative one, which can be 100% of them, and that isn't added. The few drawn atoms leave the zero of the shifts with a hole unsure by about 0.04 eV, or 8% of a shift of 0.5 eV. In five defects' cells, a cutoff of 600 eV or four k-points moved r²SCAN's shifts by at most 0.01 eV, or 2% of their mean size. Between gases, such shifts were within about 5% of those of PySCF with all electrons, though each metal had only two or three gases. No larger cell was tried, and no second code has repeated a film.", "lab_check": "Against hydroxyls' measured O 1s shifts in eight crystalline hydroxides and oxyhydroxides, r²SCAN's were 14% (0.16 eV) off on average, mostly too small, which passes our bar of 25%. LAK's and HSE06's were 12% off. In amorphous InGaZnO₄, ZnGa₂O₄ and ZnAl₂O₄, seven separations of O 1s from a metal's line, less the same in that metal's own oxide, were 92% (0.23 eV) off in r²SCAN, which misses that bar, though the sources themselves scatter by 0.1 to 0.3 eV. The shifts of metal–metal bonds in GaSe and InSe had the right sign and were 33% too small, but are too few for a test. No shift at a vacancy or a hydride was checked.", "series": "XPS shifts: added H atoms in amorphous In–Ga oxide (In:Ga = 1:5)", "cell": {"name": "cell 3, site 95", "atoms_with_no_defect": "In12 Ga60 O108", "side_Å": 13.06, "film's_density_g/cm³": 5.5}, "charge": "−1", "hydrogen_is": "a hydroxyl", "atoms_within_4_Å_of_the_defect_or_described_below,_by_their_numbers_in_this_cell,_xyz_in_Å": "H 180: 0.00 0.00 0.00; O 140: -0.79 -0.27 -0.52; O 76: 1.39 0.66 0.85; Ga 16: -0.73 0.69 -2.08; O 148: -1.13 2.17 0.37; Ga 39: -2.04 0.84 1.23; O 164: 1.80 -1.63 -0.86; Ga 41: 0.85 -2.39 0.50; O 95: -1.36 -0.64 2.14; Ga 58: 2.63 0.22 -0.50; Ga 54: 0.68 2.48 0.80; O 173: -0.89 -2.88 0.50; O 174: 1.39 -1.81 2.20; O 177: 0.02 2.31 -2.20; Ga 30: 0.12 -0.87 3.22; O 119: 0.09 -0.42 -3.36; O 97: 2.49 0.26 -2.32; Ga 51: 1.52 -1.48 -2.71; Ga 23: 2.75 -0.21 2.28; O 129: -3.60 0.46 0.18; O 169: -2.53 0.59 -2.63; Ga 22: -2.38 -2.21 1.78; Ga 71: -1.94 -3.16 -0.97; O 121: 0.20 2.85 2.58; O 115: 1.40 0.37 3.65; O 165: 3.87 -0.48 0.72; Ga 26: 2.77 3.47 0.13", "about_this_form": ["Its H is bonded as at charge +1, and metals nearby trap the two further electrons. Except in Ga-rich films with no In, such forms nearly always lie over their site's form at +1 in HSE06, even with the Fermi level at the conduction edge.", "The film doesn't go back once this defect is undone, so its changes include a lasting rearrangement."], "atoms": [{"line": "O 1s of atom 140", "is": "a hydroxyl's O", "neighbours_(and_how_many_O_each_metal_has)": "Ga at 1.83 Å (4 O); H at 0.983 Å", "from_the_defect_Å": 0.98, "in_the_perfect_film": "Ga at 1.86 Å (4 O), Ga at 1.89 Å (4 O), Ga at 2.18 Å (5 O)", "moved_from_there_Å": 1.19, "initial-state_shift_in_r²SCAN_eV": -0.23, "of_which_the_change_from_the_perfect_film_eV": -0.17, "shift_with_the_hole_eV": {"r²SCAN": 0.27, "LAK": 0.4, "HSE06": 0.26}}, {"line": "Ga 2p of atom 54", "is": "a metal with a share of the trapped electrons", "neighbours": "O at 1.88, 1.89 and 1.96 Å; nearest metal Ga at 2.41 Å", "from_the_defect_Å": 2.7, "in_the_perfect_film": "O at 1.81, 1.84, 1.84 and 1.86 Å; nearest metal In at 2.85 Å", "moved_from_there_Å": 0.72, "s_electrons_gained_in_r²SCAN": 0.12, "initial-state_shift_in_r²SCAN_eV": -0.39, "of_which_the_change_from_the_perfect_film_eV": -0.4, "shift_with_the_hole_eV": {"r²SCAN": -0.74, "LAK": -0.8, "HSE06": -0.8}}, {"line": "Ga 2p of atom 26", "is": "a metal with a share of the trapped electrons", "neighbours": "O at 1.89, 1.91 and 1.94 Å; nearest metal Ga at 2.41 Å", "from_the_defect_Å": 4.45, "in_the_perfect_film": "O at 1.81, 1.86, 1.87 and 1.89 Å; nearest metal Ga at 3.01 Å", "moved_from_there_Å": 0.51, "s_electrons_gained_in_r²SCAN": 0.08, "initial-state_shift_in_r²SCAN_eV": -0.28, "of_which_the_change_from_the_perfect_film_eV": -0.44, "shift_with_the_hole_eV": {"r²SCAN": -0.61, "LAK": -0.68, "HSE06": -0.66}}], "other_atoms_within_4_Å": {"columns": "the atom (and its neighbours), its distance from the defect in Å, its initial-state shift in r²SCAN, and the change in that from the perfect film, in eV", "rows": ["O 76 (Ga3) 1.76 -0.39 -0.91", "Ga 16 (4 O) 2.31 -0.45 -0.43", "O 148 (InGa2) 2.48 -0.30 -0.47", "Ga 39 (4 O) 2.53 0.33 -0.05", "O 164 (Ga3, was InGa2) 2.57 -0.08 0.48", "Ga 41 (4 O, was 5 O) 2.59 -0.07 0.22", "O 95 (Ga3) 2.62 0.70 -0.01", "Ga 58 (5 O, was 4 O) 2.69 -0.47 -0.44", "O 173 (Ga3) 3.05 0.13 0.24", "O 174 (InGa3) 3.17 0.51 0.10", "O 177 (Ga2) 3.19 -1.07 -0.03", "Ga 30 (4 O) 3.34 0.38 -0.10", "O 119 (Ga3) 3.38 0.05 -0.17", "O 97 (Ga3) 3.41 -0.35 -0.28", "Ga 51 (5 O, was 4 O) 3.44 0.03 0.04", "Ga 23 (6 O, was 5 O) 3.58 -0.02 -0.14", "O 129 (Ga3) 3.63 0.58 -0.01", "O 169 (Ga3) 3.70 0.41 -0.22", "Ga 22 (5 O) 3.71 0.26 0.16", "Ga 71 (4 O, was 5 O) 3.83 0.25 0.36", "O 121 (Ga3) 3.85 -0.48 -0.53", "O 115 (Ga3) 3.93 0.36 -0.36", "O 165 (Ga3) 3.96 -0.63 -0.67"]}, "initial-state_shifts_in_r²SCAN_of_the_cell's_107_O_other_than_a_hydroxyl's": {"mean_change_from_the_perfect_film_of_the_14_within_4_Å_eV": -0.2, "greatest_eV": {"here": 0.94, "at_the_same_sites_in_the_perfect_film": 0.94}, "number_over_+0.8_eV": {"here": 2, "at_the_same_sites_in_the_perfect_film": 2}}, "rough_addition_to_the_shifts_beside_the_defect_if_it_were_alone,_with_no_background_or_free_carriers,_as_a_point_charge_in_the_film's_calculated_static_permittivity_eV": -0.22, "mean_seconds_for_one_hole_on_16_vCPUs,_with_the_last_two_starting_from_r²SCAN's_orbitals": {"the start in PBEsol": 260, "r²SCAN": 419, "LAK": 548, "HSE06": 2869}, "run_times": ["r²SCAN ground state, with core levels and field gradients, in VASP, 2 runs (180 to 181 atoms): 565 to 642 s each on 16 vCPUs (Intel Xeon).", "single points with a core hole in r²SCAN, then LAK, then HSE06, in VASP, 3 runs (181 atoms): 2,977 to 6,035 s each on 16 vCPUs (AMD EPYC, Intel Xeon).", "LAK ground state, with core levels and field gradients, in VASP (181 atoms): 1,008 s on 16 vCPUs (AMD EPYC).", "HSE06 ground state, with core levels and field gradients, in VASP (181 atoms): 4,149 s on 16 vCPUs (AMD EPYC)."]}